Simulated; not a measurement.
{"material": "amorphous ZrSiO₄", "defect": "interstitial Li", "method": "These results are calculated by density functional theory, in the hybrid HSE06 unless a key names another functional. The film is modelled by 6 periodic cells, with no surface, which were chosen from 8 for a low energy, a wide gap and few dangling bonds. First the learned potential PET-MAD-S 1.6 quenched them from the melt at about 70 K/ps, with springs to keep hot anions from pairing. r²SCAN then aged each by keeping whichever of over 100 local disturbances lowered it, and r²SCAN+rVV10 relaxed it to zero stress. Plain r²SCAN then relaxed its atoms once more. Each site is a random hollow of a cell. The film only relaxes about the defect, and isn't melted or annealed with it, so an impurity that was there during growth may be bonded otherwise. The search can move the defect by a bond or more, and to another place at each charge. Our plane-wave PAW DFT code relaxed each charge at fixed volume and spin, first in r²SCAN (500 eV) from distorted starts and from the neighbouring charges' structures, and then in HSE06 (450 eV) from the best of those, at Γ. Spin–orbit coupling and zero-point motion are left out. Charged cells have Kumagai and Oba's correction, and vertical levels that of Gake et al., both in our own code, with the film's dielectric constants from perturbation theory in r²SCAN, at Γ in one to three of its cells.", "known_error": "In our tests, mostly on vacancies, H and main-group guests in oxides and nitrides, a site's thermodynamic level in HSE06 moved by 0.05 eV in VASP at the same structures (root mean square), by 0.2 in a cell four times as large, and by 0.2 with 60% more starts, which moved a mean of six sites by 0.1. Most hardly moved, and a few by 1 eV or more. Those starts moved HSE06's vertical levels by 0.4 eV, and formation energies in both HSE06 and r²SCAN by 0.2, apart from two sites in Si₃N₄. Where we compared them, HSE06's gaps of such cells lay from about 1.5 eV under measured ones (SiO₂ and AlN) to about 1 over (Nb₂O₅), so whether a level near an edge is in a real film's gap isn't settled.", "check_against_measurements": "In HSE06, eleven vertical levels in amorphous oxides were 0.9 eV from measured absorption, photoemission and detrapping energies (root mean square), which misses our bar of 0.6, though an absorption also has the attraction that these leave out. The error in a change was 1.2 eV, against 2.1 for predicting none. HSE06's thermodynamic levels in two silicate glasses failed against redox potentials in melts: under 80% of pairs were in order, and changes were worse than predicting none. A melt compensates each charge and these cells don't, and the errors follow the defect's charge, by about 1 eV for each unit.", "definitions": "A level is the Fermi level at which two relaxed charges are equal in energy, whatever barrier lies between them. A vertical level keeps the atoms of its first charge, and has no attraction between electron and hole. Each method's edges are its own highest filled and lowest empty levels of the same cell with nothing added. They can be tail states, and they and the film's own traps can lie on the miscoordinated atoms that a fast quench leaves. U is the level at which a charge gains an electron less that at which it loses one. It is given only at sites where every carrier is on or beside the defect, and the spin on the Li changes in both steps with no bond between anions made or broken, so its mean needn't be the difference of the mean levels. A carrier counts as spread if under about half of it lies in a sphere of 15 atoms' volume. So small a cell can't hold a shallow, hydrogen-like state. A state with no unpaired electron is spin-restricted. Each method has its own state of each charge, which is the lowest that it found, except that one with a spread carrier has to be 0.7 eV lower to count, and one with a carrier trapped elsewhere 0.5 eV. Charges that weren't tried can be lower, as the film itself can trap further carriers. A bond is any contact within 0.45 Å of the covalent radii's sum that no third atom bridges at over 80°. Formation energies have the Fermi level at the method's own valence edge, and exchange atoms with bcc Li. They leave out what the glass itself gained, where undoing the defect shows a gain. If the Li held all the change, its formal valence would be the charge. An atom's spin or share is that in its Voronoi cell.", "charges_tried": ["+1", "0"], "site": "3 of 6", "place_angstrom": [6.89, 6.61, 5.18], "the_host_cells_atoms_by_number_of_bonds_in_r2scan": {"O": {"2": 35, "3": 36, "4": 1}, "Si": {"4": 18}, "Zr": {"5": 2, "6": 12, "7": 4}}, "structure_before_relaxing_made_from_the_r2scan_host": {"lattice_angstrom": [[10.848, -0.002, -0.094], [0.002, 11.508, -0.171], [-0.094, -0.176, 11.243]], "positions_angstrom": {"O1": [0.78, 3.13, 5.16], "O2": [8.02, 4.83, 6.69], "O3": [3.99, 6.51, 6.01], "O4": [7.89, 0.67, 5.81], "O5": [2.69, 11.34, 8.39], "O6": [3.62, 6.67, 0.74], "O7": [9.21, 7.22, 9.17], "O8": [5.0, 9.96, 8.96], "O9": [8.06, 8.43, 2.76], "O10": [6.27, 6.5, 0.48], "O11": [8.39, 2.78, 8.98], "O12": [2.01, 3.77, 9.98], "O13": [9.93, 1.72, 6.6], "O14": [1.41, 6.09, 8.55], "O15": [4.26, 0.64, 5.85], "O16": [6.31, 8.15, 7.55], "O17": [3.59, 4.4, 3.79], "O18": [5.92, 10.49, 6.37], "O19": [2.33, 8.51, 7.72], "O20": [8.98, 3.4, 0.19], "O21": [10.34, 4.21, 2.33], "O22": [10.35, 4.62, 9.74], "O23": [9.97, 0.84, 4.06], "O24": [1.38, 7.99, 1.55], "O25": [10.65, 4.18, 7.25], "O26": [-0.04, 9.41, 8.21], "O27": [10.43, 7.43, 3.07], "O28": [1.72, 0.41, 10.93], "O29": [10.73, 1.99, 9.95], "O30": [5.35, 2.07, 4.16], "O31": [4.7, 7.31, 9.29], "O32": [9.02, 5.8, 1.0], "O33": [6.46, 0.85, 8.43], "O34": [1.26, 10.71, 3.89], "O35": [2.81, 1.86, 3.83], "O36": [6.04, 3.16, 10.44], "O37": [8.55, 5.71, 4.28], "O38": [10.49, 9.04, 5.04], "O39": [7.59, 8.79, 5.36], "O40": [4.85, 2.76, 1.59], "O41": [5.09, 6.25, 2.82], "O42": [9.86, 6.91, 6.44], "O43": [4.05, 2.05, 8.38], "O44": [5.1, 8.67, 1.5], "O45": [7.59, 5.12, 9.41], "O46": [1.25, 6.22, -0.11], "O47": [9.02, -0.09, 9.77], "O48": [3.81, 4.74, 8.21], "O49": [2.45, 8.43, 10.49], "O50": [1.62, 5.68, 3.09], "O51": [8.16, 10.02, 7.68], "O52": [7.44, 3.96, 2.23], "O53": [3.29, 8.52, 3.32], "O54": [0.8, 0.64, 2.0], "O55": [7.84, 10.41, 0.95], "O56": [4.06, 1.56, -0.35], "O57": [8.59, 3.05, 4.76], "O58": [6.32, 4.44, 4.81], "O59": [9.15, 1.08, 1.29], "O60": [1.45, 2.14, 7.64], "O61": [3.57, 10.86, 1.86], "O62": [10.12, 10.1, 2.32], "O63": [6.59, 1.1, 0.5], "O64": [7.26, 12.07, 2.9], "O65": [7.05, 8.5, 10.0], "O66": [6.07, 3.52, 7.81], "O67": [5.33, 10.14, 3.67], "O68": [1.95, 2.95, 1.56], "O69": [1.73, 7.52, 5.07], "O70": [9.23, 8.39, 0.35], "O71": [3.9, 3.2, 6.08], "O72": [0.03, 9.95, 10.64], "Si73": [4.3, 9.6, 2.57], "Si74": [7.0, 9.33, 6.71], "Si75": [9.64, 3.15, 10.04], "Si76": [2.3, 7.48, 0.33], "Si77": [6.91, 3.65, 9.17], "Si78": [5.07, 7.05, 1.38], "Si79": [0.38, 2.84, 6.69], "Si80": [5.72, 8.52, 9.04], "Si81": [8.79, 9.31, 1.65], "Si82": [0.07, 11.42, 3.08], "Si83": [4.45, 3.42, 7.59], "Si84": [8.87, 4.24, 1.58], "Si85": [7.67, 0.48, 1.53], "Si86": [1.13, 5.06, 9.76], "Si87": [9.09, 1.59, 5.17], "Si88": [3.94, 2.0, 4.99], "Si89": [7.89, 4.5, 5.12], "Si90": [5.47, 2.21, 0.18], "Zr91": [10.52, 0.35, 11.28], "Zr92": [8.9, 7.65, 4.44], "Zr93": [1.15, 8.77, 3.56], "Zr94": [3.38, 6.45, 4.18], "Zr95": [7.85, 6.7, 10.78], "Zr96": [2.25, 1.83, 9.44], "Zr97": [9.21, 9.27, 9.5], "Zr98": [0.13, 6.18, 1.83], "Zr99": [3.42, 6.66, 7.9], "Zr100": [1.64, 3.61, 3.38], "Zr101": [9.36, 5.58, 7.84], "Zr102": [8.28, 0.62, 8.04], "Zr103": [1.72, 9.8, 9.26], "Zr104": [4.66, 0.03, 7.9], "Zr105": [5.54, 4.06, 3.07], "Zr106": [2.9, 1.21, 1.49], "Zr107": [0.54, 8.17, 6.65], "Zr108": [6.13, 11.68, 4.51], "Li109": [6.89, 6.61, 5.18]}}, "gap_in_hse06_ev": 5.61, "gap_in_r2scan_ev": 4.39, "levels": [{"charges": "+1/0", "above_valence_edge_in_hse06_ev": 4.91, "below_conduction_edge_in_hse06_ev": 0.69, "above_valence_edge_in_r2scan_ev": 4.06, "notes_on_hse06": ["Here a carrier lies mainly on the film's atoms beyond the defect's first neighbours at charge 0, in a trap that the film has anyway or that the defect made."]}], "states_in_hse06": [{"charge": "+1", "unpaired_electrons": 0, "lowest_of_the_charges_tried_at_fermi_levels": "below 4.91 eV", "formation_energy_in_r2scan_ev": -5.02, "correction_included_in_hse06_ev": 0.22, "bonds_of_the_added_Li": "O at 1.92, O at 2.05, O at 2.09 Å", "unpaired_electrons_tried_in_either_method": [0], "starts": {"HSE06": 1, "r²SCAN": 8}, "largest_force_ev_per_angstrom": 0.025, "relaxed_positions_of_atoms_that_moved_over_0.15_angstrom": {"O2": [7.95, 5.07, 6.68], "O37": [8.75, 5.7, 4.28], "O40": [4.95, 3.01, 1.56], "O52": [7.51, 4.06, 2.32], "O55": [7.61, 10.4, 1.09], "O56": [3.98, 1.64, -0.24], "O58": [6.39, 4.67, 4.84], "O59": [9.06, 1.01, 1.2], "O64": [7.25, 12.22, 2.93], "O70": [9.12, 8.51, 0.29], "Zr106": [2.75, 1.13, 1.48], "Li109": [5.98, 5.69, 6.41]}}, {"charge": "0", "unpaired_electrons": 1, "carriers": "some trapped elsewhere in the film", "lowest_of_the_charges_tried_at_fermi_levels": "above 4.91 eV", "formation_energy_in_r2scan_ev": -0.96, "bonds_of_the_added_Li": "O at 1.95, O at 2.04, O at 2.12 Å", "atoms_with_most_spin": [{"atom": "Zr97", "spin": 0.45, "from_the_added_atom_angstrom": 5.6, "bonds": "O at 2.10, O at 2.15, O at 2.15, O at 2.22, O at 2.30, O at 2.34, O at 2.35 Å"}, {"atom": "Zr91", "spin": 0.2, "from_the_added_atom_angstrom": 8.6, "bonds": "O at 1.99, O at 2.04, O at 2.09, O at 2.13, O at 2.17, O at 2.19 Å"}], "unpaired_electrons_tried_in_either_method": [1], "starts": {"HSE06": 2, "r²SCAN": 16}, "largest_force_ev_per_angstrom": 0.035, "relaxed_positions_of_atoms_that_moved_over_0.15_angstrom": {"O2": [7.95, 5.14, 6.7], "O26": [0.01, 9.53, 8.13], "O30": [5.38, 2.23, 4.2], "O37": [8.82, 5.71, 4.3], "O39": [7.54, 8.59, 5.35], "O40": [5.01, 3.19, 1.49], "O47": [9.12, -0.05, 9.55], "O52": [7.54, 4.06, 2.37], "O54": [0.67, 0.64, 1.93], "O55": [7.52, 10.38, 1.13], "O56": [3.94, 1.69, -0.22], "O57": [8.52, 3.12, 4.9], "O58": [6.4, 4.78, 4.84], "O59": [8.98, 0.98, 1.13], "O62": [9.95, 10.17, 2.26], "O63": [6.37, 1.11, 0.57], "O64": [7.22, 12.26, 2.92], "O67": [5.34, 10.25, 3.56], "O70": [9.09, 8.48, 0.35], "O72": [0.11, 9.83, 10.57], "Si81": [8.63, 9.34, 1.66], "Si85": [7.51, 0.49, 1.54], "Si89": [7.98, 4.64, 5.14], "Zr91": [10.37, 0.19, 11.2], "Zr106": [2.67, 1.07, 1.42], "Li109": [6.01, 5.94, 6.37]}}]}